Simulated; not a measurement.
{"formula": "Cs3Fe2I8", "space_group": "C2/m", "property": "magnetic ground state among collinear orders", "method": {"name": "r²SCAN+U+rVV10 (U = 2.5 eV on Fe)", "program": "dft", "known_error": "On oxides and halides with a U in our tests, it told rightly whether a magnet has a net moment or is an antiferromagnet in 158 of 184, missed measured ordered moments by 0.3 μB on average, and gave an order to 10 of 11 that really have none. Its competing phases and elements may have used any of our builds. Put on one zero, their energies agreed within 0.13 meV per atom in nine of ten, but about one magnetic run in fifty ended in another state."}, "notes": ["The moments are spins alone, and a site's is that within a sphere whose radius is about 0.4 of its atom's shortest bond.", "A label such as I2 counts that element's sites, in the structure's order.", "The values with spin–orbit coupling rest on a further run, with no atom moved and the spins started along c. All the others leave it out.", "With a U, an order of the d orbitals can distort a crystal far more than it really does."], "caution": "Some of these results are doubtful; see the notes after them.", "structure": {"cell": {"a": 14.172, "b": 8.022, "c": 11.525, "beta": 114.46}, "sites": [["Cs", "2a", 0, 0, 0], ["Cs", "4i", 0.2101, 0, 0.6232], ["Fe", "4i", 0.4056, 0, 0.2228], ["I", "4i", 0.266, 0, 0.3138], ["I", "4i", 0.3289, 0, 0.976], ["I", "8j", 0.021, 0.2363, 0.3134]], "relaxed_in": "r²SCAN+U+rVV10 (U = 2.5 eV on Fe)", "starting_structure": "a guess, made by putting other elements into another crystal's structure, and relaxing or resizing it with learned potentials"}, "values": {"magnetic_order": "antiferromagnetic", "kind_of_order_is_decided_in_this_method": true, "net_moment_μB_per_formula_unit": 0.0, "site_moments_μB": {"Fe": [3.71, -3.71], "I2": [0.06, -0.06], "I3": [0.09, -0.09], "I1": [0.06, -0.06]}, "with_spin_orbit": {"sizes_of_spin_moments_μB": {"Fe": 3.69}}, "without_it_on_the_same_k_points": {"sizes_of_spin_moments_μB": {"Fe": 3.71}}, "list_of_orders": [{"order": "the ground state's order (spins opposed in all of the Fe–Fe pairs at 5.81 Å, none at 6.57 Å and all at 6.71 Å)", "energy_meV_per_magnetic_atom": -3.2}, {"order": "spins opposed in all of the Fe–Fe pairs at 5.81 Å, all at 6.57 Å and none at 6.71 Å", "energy_meV_per_magnetic_atom": -3.1}, {"order": "spins opposed in none of the Fe–Fe pairs at 5.81 Å, none at 6.57 Å and all at 6.71 Å", "energy_meV_per_magnetic_atom": -2.9}, {"order": "spins opposed in none of the Fe–Fe pairs at 5.81 Å, all at 6.57 Å and none at 6.71 Å", "energy_meV_per_magnetic_atom": -2.8}, {"order": "parallel spins", "energy_meV_per_magnetic_atom": 0}]}, "ground_state": {"method": "r²SCAN+U+rVV10", "program": "dft", "energy_above_hull_meV_per_atom": 52}, "notes_on_the_results": {"notes": ["By their coarse meshes of k-points, the list's energies can be several meV off.", "The crystal's relaxation began in space group R-3m with 13 atoms in the primitive cell, and didn't keep that symmetry.", "Spins are opposed in all of the Fe–Fe pairs at 5.82 Å and in none at 6.57 Å. The spins form alternating (011) layers, 3.2 Å apart.", "This is the lowest state found from 13 collinear starts. The list's distances and energies, per Fe, are from rougher runs with fewer k-points, on the structure relaxed from parallel spins. With the two compared states relaxed and with the full k-points, this state lies 4.8 meV per Fe below parallel spins. The list leaves out further states, from −0.5 up.", "The electrons with a U may settle in several states, and this is the lowest that a search found in this cell. The orbitals with a U have less symmetry than the starting structure, and the atoms were free to follow. A run that starts from free atoms' orbitals, with high parallel spins, ends instead in another metallic state. That lies 35 meV per atom above the lowest state that a search of the orbitals finds, with both on a starting guess that a learned potential had relaxed and DFT hadn't.", "The ground state's Fermi level lies about 0.3 eV above a gap of about 0.4 eV, with 2 electrons between them for every 26 atoms, and about 0.3 eV below a gap of about 1.1 eV, with 2 holes between them for every 26 atoms.", "The crystal comes out as a metal with its U, which suits insulators: a U favours moments, and an order of charges or orbitals that would open a gap can be missed."]}}